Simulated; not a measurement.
{"formula": "C10H17Cl4N3V", "space_group": "P-1", "property": "Bader charges", "method": {"name": "r²SCAN+rVV10, with Bader's analysis of the density", "program": "our DFT code", "known_error": "In our tests on over 100 crystals, our DFT code's and VASP's mean charges of an element differed by 0.01 e in the median, and by about 0.3 e at most, in perchlorates, where our DFT code's match a calculation with all the electrons."}, "notes": ["Sites are numbered by element in the order of the structure's list, and are given only where an element's atoms differ by 0.05 e or more.", "A Bader charge is not an oxidation state: in a salt it's usually smaller, and in an alloy it also counts how the atoms share the space.", "Our own script averages the atoms' charges, and gives any maximum of the density on a bond between two like atoms of a non-metal or metalloid to those atoms.", "The remaining notes are on the crystal's structure and ground state.", "Without a U, the gap in r²SCAN+rVV10 of a compound with moments on an open d shell can be several times too narrow.", "r²SCAN+rVV10 can choose the wrong magnetic order, or give one to a crystal that really has none."], "structure": {"cell": {"a": 9.721, "b": 10.249, "c": 10.122, "alpha": 110.19, "beta": 98.95, "gamma": 118.17}, "sites": [["N", "2i", 0.052, 0.294, 0.2308], ["N", "2i", 0.1131, 0.6113, 0.2598], ["N", "2i", 0.3819, 0.3806, 0.2273], ["H", "2i", 0.0231, 0.3086, 0.6319], ["H", "2i", 0.0374, 0.4854, 0.6243], ["H", "2i", 0.0128, 0.5398, 0.1578], ["H", "2i", 0.1372, 0.1131, 0.6257], ["H", "2i", 0.1522, 0.7193, 0.491], ["H", "2i", 0.1589, 0.8348, 0.2591], ["H", "2i", 0.181, 0.1242, 0.0853], ["H", "2i", 0.2982, 0.2257, -0.0072], ["H", "2i", 0.2694, 0.7567, 0.1748], ["H", "2i", 0.3337, 0.858, 0.3773], ["H", "2i", 0.3866, 0.1677, 0.1105], ["H", "2i", 0.3704, 0.5439, 0.761], ["H", "2i", 0.4014, 0.3696, 0.3238], ["H", "2i", 0.39, 0.3781, 0.6586], ["H", "2i", 0.4231, 0.1677, 0.688], ["H", "2i", 0.4873, 0.0133, 0.8027], ["H", "2i", 0.4653, 0.4767, 0.8617], ["V", "2i", 0.2159, 0.4631, 0.2412], ["C", "2i", 0.0419, 0.9226, 0.6933], ["C", "2i", 0.0465, 0.6352, 0.3811], ["C", "2i", 0.0719, 0.8299, 0.7554], ["C", "2i", 0.1666, 0.0449, 0.6724], ["C", "2i", 0.2393, 0.8735, 0.7991], ["C", "2i", 0.2261, 0.7759, 0.2682], ["C", "2i", 0.307, 0.2135, 0.0958], ["C", "2i", 0.3268, 0.0761, 0.7091], ["C", "2i", 0.3634, 0.9903, 0.7727], ["C", "2i", 0.4501, 0.4966, 0.7628], ["Cl", "2i", 0.1602, 0.1238, 0.3616], ["Cl", "2i", 0.2003, 0.446, 0.0045], ["Cl", "2i", 0.2881, 0.7753, 0.888], ["Cl", "2i", 0.4041, 0.6591, 0.491]], "relaxed_in": "r²SCAN+rVV10", "starting_structure": "a measured one from the Crystallography Open Database"}, "values": {"mean_charges_e": {"N": -1.16, "H": 0.09, "V": 1.86, "C": 0.19, "Cl": -0.46}, "charges_of_unlike_sites_e": {"N1": -1.22, "N2": -1.13, "N3": -1.13, "H1": 0.02, "H2": 0.05, "H3": 0.41, "H4": 0.08, "H5": 0.06, "H6": 0.05, "H7": 0.04, "H8": 0.05, "H9": 0.04, "H10": 0.04, "H11": 0.03, "H12": 0.04, "H13": 0.41, "H14": 0.04, "H15": 0.07, "H16": 0.08, "H17": 0.05, "C1": 0.05, "C2": 0.29, "C3": 0.61, "C4": 0.02, "C5": 0.05, "C6": 0.28, "C7": 0.29, "C8": -0.02, "C9": 0.02, "C10": 0.28, "Cl1": -0.24, "Cl2": -0.68, "Cl3": -0.24, "Cl4": -0.67}, "mean_basin_volumes_Å3": {"N": 12.1, "H": 6.3, "V": 9.1, "C": 9.9, "Cl": 31.3}}, "ground_state": {"method": "r²SCAN+rVV10", "program": "our DFT code", "energy_above_hull_meV_per_atom": 219, "magnetic_order": "antiferromagnetic"}, "notes_on_the_results": {"notes": ["The basins leave out 2% of the cell, where the density is under 0.001 electrons per bohr³."]}, "run_times": {"this_property": ["Our DFT code, r²SCAN+rVV10 single point with Bader charges (70 atoms, 4×4×4 k-mesh, spin-polarised): 4.3 min on 16 vCPUs (AMD EPYC)."]}}